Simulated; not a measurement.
{"formula": "Cs4Mg3H10", "space_group": "Cmce", "property": "dielectric response", "method": {"name": "r²SCAN perturbation theory, at 0 K", "program": "dft", "known_error": "In our tests against measurements, in r²SCAN, electronic permittivities of main-group and closed-shell compounds were typically 4% too high (65 crystals), and static ones under 20 were 4% off (85, mostly measured at room temperature)."}, "notes": ["The indices and the reflectance, at normal incidence, hold well below the gap and above the vibrations, and the polarisability is by Clausius and Mossotti's relation. A single permittivity is a mean over directions, and the single index and the reflectance follow from the mean electronic permittivity. The principal indices are listed lowest first, and the birefringence is their spread.", "Tensors have x along a and y in the plane of a and b, and a Born tensor is that of the atom at its site's listed position, with a row for each direction of the field. An element's sites are numbered in the structure's order.", "The listed frequencies are harmonic, at Γ and transverse, with each degenerate set given once. Stability away from Γ wasn't calculated.", "The remaining notes are on the crystal's structure and ground state.", "The measured crystal that matches it was made under high pressure, and may be only metastable at normal pressure.", "The gap in r²SCAN is typically 20 to 30% too narrow, by our tests."], "structure": {"cell": {"a": 6.236, "b": 14.729, "c": 13.708}, "sites": [["Cs", "8f", 0, 0.0464, 0.3609], ["Cs", "8f", 0, 0.2459, 0.1056], ["Mg", "4a", 0, 0, 0], ["Mg", "8f", 0, 0.1168, 0.8441], ["H", "8e", 0.25, 0.3918, 0.25], ["H", "8f", 0, 0.0235, 0.1416], ["H", "8f", 0, 0.2553, 0.3535], ["H", "16g", 0.2056, 0.0945, 0.9603]], "relaxed_in": "r²SCAN", "starting_structure": "a measured one, of the deuterated compound, from the Crystallography Open Database"}, "values": {"static_permittivity": 8.22, "electronic_permittivity": 3.22, "ionic_permittivity": 5.0, "refractive_index": 1.79, "principal_refractive_indices": [1.781, 1.796, 1.804], "birefringence": 0.023, "reflectance_below_the_gap": 0.081, "electronic_polarisability_Å3_per_formula_unit": 31.9, "static_permittivity_tensor": [[7.83, 0, 0], [0, 7.07, 0], [0, 0, 9.76]], "electronic_permittivity_tensor": [[3.25, 0, 0], [0, 3.17, 0], [0, 0, 3.22]], "born_charges_e": [{"site": "Cs1", "mean": 1.13, "tensor": [[1.23, 0, 0], [0, 1.07, 0.08], [0, 0.08, 1.09]]}, {"site": "Cs2", "mean": 1.19, "tensor": [[1.16, 0, 0], [0, 1.27, 0.2], [0, 0.18, 1.15]]}, {"site": "Mg1", "mean": 1.54, "tensor": [[1.45, 0, 0], [0, 1.48, -0.25], [0, -0.24, 1.69]]}, {"site": "Mg2", "mean": 1.74, "tensor": [[1.77, 0, 0], [0, 1.59, -0.13], [0, -0.13, 1.85]]}, {"site": "H1", "mean": -0.99, "tensor": [[-1.15, 0, 0.22], [0, -0.78, 0], [0.23, 0, -1.04]]}, {"site": "H2", "mean": -0.96, "tensor": [[-0.85, 0, 0], [0, -0.96, 0], [0, 0.04, -1.05]]}, {"site": "H3", "mean": -0.98, "tensor": [[-0.94, 0, 0], [0, -1.1, 0.02], [0, 0.04, -0.91]]}, {"site": "H4", "mean": -0.95, "tensor": [[-0.97, -0.06, -0.05], [-0.05, -0.91, 0.08], [-0.07, 0.09, -0.96]]}], "infrared_active_frequencies_cm-1": [34, 45, 52, 59, 63, 65, 71, 118, 139, 153, 171, 178, 190, 193, 203, 377, 384, 450, 460, 496, 542, 594, 646, 704, 706, 743, 778, 781, 818, 838, 877, 976, 1000, 1030, 1043, 1059, 1081, 1148, 1151, 1180, 1262], "permittivity_that_each_adds": [0.01, 0.0, 0.31, 0.0, 0.0, 0.0, 0.04, 0.34, 0.38, 0.17, 0.07, 0.09, 0.04, 0.14, 0.0, 0.02, 0.0, 0.65, 0.0, 0.06, 0.53, 0.03, 0.52, 0.51, 0.41, 0.07, 0.22, 0.04, 0.01, 0.0, 0.1, 0.07, 0.06, 0.01, 0.01, 0.01, 0.0, 0.0, 0.01, 0.04, 0.0], "other_optical_frequencies_cm-1": [39, 45, 47, 49, 49, 54, 59, 64, 65, 65, 68, 69, 74, 74, 155, 180, 186, 190, 217, 219, 251, 262, 441, 454, 458, 496, 508, 522, 547, 568, 583, 598, 598, 621, 646, 699, 719, 722, 736, 744, 783, 837, 845, 858, 879, 956, 964, 965, 979, 994, 1007, 1020, 1061, 1088, 1177, 1221, 1221, 1265], "highest_polar_longitudinal_frequency_cm-1": 1265}, "ground_state": {"method": "r²SCAN", "program": "dft", "energy_above_hull_meV_per_atom": 0, "magnetic_order": "none"}, "notes_on_the_results": {"notes": ["Of the 5.00 that the ions add to the mean permittivity, 0.65 comes from the vibration at 450 cm⁻¹ (kinetic energy 95% H), 0.53 from that at 542 cm⁻¹ (97% H) and 0.52 from that at 646 cm⁻¹ (95% H). The lowest vibration that adds 0.1 or more is at 52 cm⁻¹ (98% Cs), and adds 0.31. The polar vibrations' mean frequency, weighted by what each adds and taken over inverse squares, is 159 cm⁻¹.", "The lowest optical vibration's kinetic energy is 95% Cs, and the highest one's 100% H.", "The structure's symmetry forbids piezoelectricity."]}, "run_times": {"this_property": ["r²SCAN DFPT Γ-point phonons, permittivity and Born charges with their ground state (34 atoms, 16 k-points, further k-points of its own for the field's response): 74 s on 16 vCPUs (AMD EPYC)."]}}